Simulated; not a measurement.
{"material": "amorphous SiO₂/largely crystalline HfO₂ with an oxide layer of P, at 10.9×10¹⁴ cations/cm²", "family": "thinner and thicker dipole layers between amorphous silica and largely crystalline hafnia", "design": {"dopant": "P", "codopant": null, "share": 50, "cations": 12}, "added_cations_1e14_per_cm2": {"P": 10.88}, "method": "Learned potentials made this structure. NEP89 quenched the two films, and PET-MAD relaxed them, and then, with every mass set to 25 u, melted the middle of the stack at 5000 K, held it at 3200 K for 4.5 ps, cooled it to 1400 K in 9 ps and then to 100 K, and relaxed it. r²SCAN at 500 eV (PAW, Γ point, dipole correction) then relaxed it for up to 12 steps, towards 0.12 eV/Å. Atoms tagged 0 stayed where the potentials put them, and those tagged 2 moved as one body. The undoped stacks' and crystalline oxides' values were calculated beforehand in the DFT code, with the same PAW files. A threshold shift is the vacuum step of a blank, which is the same stack with a layer of HfO₂, less this stack's. In trials with P alone, at eight cations a cell, no chain of bonds joined the silica to the hafnia in 3 of 16 cells. The shift of such a cell is that of two separate faces with the oxide between them, and not of a bonded gate stack. The blank's layer has as many cations as this one. What HSE06 adds to the blank is taken from a blank with eight. No cell was tested for whether bonds still join the silica to the hafnia.", "check_against_measurements": "At this dose the method failed its check. With La, Al and Y, mean shifts from the blank were 0.37 V off, where predicting no shift gives 0.29, though the three came out in the measured order. From the stack with no layer, which wasn't the check's zero, they were 0.20 V off. The measured values were interpolated or scaled from other doses, and the other elements and quantities are unchecked at this one. No measured shift was compared for P.", "limits": "There is no silicon channel, gate metal or fixed charge, and the layer was put at the interface by hand. The potentials have no explicit long-range electrostatics. PET-MAD's energies favour large dipoles more than r²SCAN's do, so it probably exaggerates differences between layers. The slab's free faces can set its gap. The melt's height is fixed by an assumed volume for each oxide, which the added thickness mostly repeats.", "note": "This is one small glass. Its step scatters from glass to glass by 0.6 to 1.2 V, depending on the layer, so only the mean of many is a prediction. A state's shares are as the DFT code divides it among the atoms, and another division would give other shares.", "zero_of_the_shifts": "The blank only adds HfO₂ to HfO₂, which should shift nothing, yet its vacuum step lies 0.41 ± 0.05 V from that of the stack with no layer, for an unknown cause. So the zero of these shifts is unsure by about that much, and those from the blank were mostly more negative than the measured ones.", "threshold_shift_of_all_cells_V": {"mean": -1.039, "standard_error": 0.156, "cells": 119, "mean_from_the_stack_with_no_layer": -0.634}, "r2SCAN": {"vacuum_step_hafnia_less_silica_eV": 1.442, "slab_gap_eV": 2.889, "highest_filled_state_shares": {"O": 0.95, "Si": 0.0, "Hf": 0.04, "P": 0.0}, "lowest_empty_state_shares": {"O": 0.72, "Si": 0.27, "Hf": 0.0, "P": 0.01}, "threshold_shift_V": -3.05, "largest_force_left_eV_per_angstrom": 0.07, "dopants": {"P": {"effective_coordination_number": 3.75, "oxygen_bond_angstrom": 1.528, "share_of_its_oxygens_on_Si": 0.18, "share_of_its_oxygens_on_Hf": 0.49}}, "Si_O_Si_bridges": 45, "oxygens_on_one_Si": 7, "O_O_bonds": 0}, "structure_from_the_learned_potentials": {"cell_angstrom": [10.5, 10.5, 33.0], "elements": "O Si O O O O Si O O O Si O O O Si O O Si O Si O Si O O O Si O Si Si O Si Si O O O O Si O O O O O Si O O O O O Si Si Si Si O O O O O O O O Si O O Si Si Si O O Si O Si O Hf O O O Hf Hf Hf O O O Hf Hf O O O Hf Hf O O Hf O O O O Hf O O Hf Hf Hf O O O O O O Hf O Hf O O O O O Hf O Hf Hf O Hf O Hf O O O O O O Hf O Hf O O O O O Hf Hf O O O O P O P O O P O O O O P O O O O O O P O O P O O P O P O O O O P O P O O O P O O O P O", "tags": "101011110110010110111010100010111101110000100001001010100100000101101100222222211122122112121111122112221122211121212121212121212211221212111211111111111111111111111111111111111111111111", "positions_angstrom": [[7.282, 1.496, 14.848], [9.276, 6.598, 9.144], [3.746, 9.197, 11.887], [2.996, 5.014, 5.426], [6.207, 2.053, 11.323], [8.709, 8.36, 12.519], [9.508, 4.339, 12.94], [7.498, 4.907, 21.836], [1.563, 6.036, 7.158], [8.713, 6.411, 10.632], [2.288, 1.202, 10.696], [9.256, 2.443, 7.711], [2.486, 1.594, 9.151], [6.818, 9.882, 13.586], [8.118, 1.306, 7.6], [8.156, 0.225, 11.374], [4.048, 6.205, 12.21], [5.619, 5.34, 8.698], [3.696, 1.338, 11.451], [4.563, 9.228, 10.46], [8.926, 2.949, 13.462], [3.418, 9.474, 7.681], [4.314, 3.635, 12.423], [8.483, 7.932, 8.625], [5.074, 1.524, 13.706], [4.455, 5.193, 6.129], [5.246, 6.572, 5.767], [1.819, 4.564, 6.494], [6.001, 0.454, 14.559], [4.248, 5.209, 7.787], [4.868, 2.13, 12.241], [0.888, 3.698, 10.621], [8.609, 5.652, 13.065], [10.096, 4.225, 11.443], [0.328, 7.123, 9.09], [4.884, 7.688, 10.233], [8.242, 9.895, 12.788], [2.158, 4.611, 11.144], [0.644, 3.569, 8.998], [4.739, 2.2, 7.844], [10.146, 8.079, 6.716], [4.772, 8.794, 7.105], [8.196, 6.888, 12.086], [6.522, 4.073, 8.178], [7.016, 1.912, 6.566], [3.622, 9.763, 9.283], [6.17, 6.789, 8.225], [5.882, 10.096, 10.488], [5.922, 2.996, 7.087], [5.887, 7.631, 6.852], [6.926, 0.828, 10.513], [8.675, 8.676, 7.2], [1.804, 2.986, 15.028], [8.685, 10.321, 7.248], [1.175, 2.232, 11.235], [0.257, 4.085, 6.391], [2.465, 3.141, 7.015], [1.529, 7.86, 12.072], [2.119, 8.528, 7.534], [7.323, 1.287, 9.015], [10.026, 3.853, 7.844], [3.101, 0.407, 6.948], [5.366, 3.873, 5.827], [5.299, 6.523, 11.253], [0.922, 7.451, 7.596], [8.792, 1.636, 14.415], [6.577, 6.924, 12.115], [9.201, 5.213, 8.245], [3.255, 4.827, 12.314], [5.522, 5.233, 10.293], [3.167, 1.871, 7.696], [7.318, 8.254, 6.362], [9.752, 2.424, 26.044], [8.397, 9.428, 27.504], [3.147, 5.923, 27.514], [8.397, 5.923, 27.506], [9.765, 5.922, 26.037], [7.096, 4.171, 27.143], [9.765, 9.425, 26.035], [9.979, 4.107, 22.063], [7.18, 2.366, 23.227], [5.377, 8.907, 21.347], [1.85, 7.673, 27.144], [7.102, 7.674, 27.135], [1.906, 2.41, 22.917], [8.339, 0.688, 25.554], [5.947, 2.426, 27.572], [0.852, 2.822, 21.261], [8.483, 7.83, 23.413], [3.089, 4.166, 25.563], [2.014, 4.503, 21.178], [1.842, 0.676, 27.151], [7.213, 9.752, 22.906], [4.184, 9.436, 23.865], [6.665, 7.206, 23.042], [2.138, 9.716, 13.69], [2.97, 8.278, 18.119], [0.695, 2.424, 27.574], [5.618, 4.171, 25.759], [5.543, 2.339, 22.004], [3.114, 4.287, 23.396], [4.513, 5.924, 26.042], [0.369, 4.171, 25.761], [5.957, 5.929, 27.564], [9.742, 1.883, 15.747], [9.641, 2.434, 23.976], [3.101, 7.676, 25.56], [5.617, 0.678, 25.759], [4.501, 2.425, 26.051], [1.727, 10.101, 21.991], [3.115, 0.659, 23.293], [4.394, 5.814, 23.977], [5.958, 9.422, 27.565], [6.718, 0.653, 20.97], [5.628, 7.675, 25.748], [9.373, 1.3, 21.482], [7.096, 0.676, 27.143], [4.213, 0.958, 21.741], [4.512, 9.425, 26.044], [8.676, 0.312, 19.862], [3.138, 2.427, 27.532], [4.745, 7.609, 23.033], [8.34, 4.165, 25.555], [8.476, 4.023, 23.431], [0.706, 5.927, 27.568], [9.903, 7.612, 22.104], [3.146, 9.427, 27.516], [4.342, 2.385, 23.886], [0.369, 0.678, 25.76], [3.088, 0.687, 25.565], [3.847, 5.349, 20.311], [10.439, 9.812, 20.101], [1.844, 4.171, 27.15], [8.389, 2.426, 27.523], [6.696, 3.13, 20.338], [0.38, 7.674, 25.751], [3.638, 6.79, 21.606], [8.352, 7.676, 25.55], [8.635, 0.8, 23.369], [0.371, 5.936, 22.184], [9.522, 9.574, 23.952], [0.705, 9.421, 27.567], [1.658, 5.608, 23.586], [9.336, 5.885, 23.874], [5.662, 0.062, 17.733], [2.63, 4.996, 13.867], [1.364, 10.246, 20.508], [1.243, 1.806, 17.17], [4.512, 4.043, 21.847], [9.852, 4.946, 19.235], [10.471, 6.034, 20.044], [9.507, 1.205, 18.166], [1.489, 5.236, 16.124], [7.026, 0.055, 18.34], [2.208, 9.138, 12.165], [3.94, 3.492, 19.101], [1.18, 7.26, 17.606], [1.636, 10.272, 11.238], [0.219, 4.612, 14.044], [3.557, 6.606, 18.748], [4.772, 1.266, 18.359], [4.725, 2.828, 18.018], [7.836, 9.082, 20.592], [4.781, 9.343, 17.981], [2.362, 2.051, 16.17], [4.541, 9.742, 14.458], [5.925, 5.516, 19.96], [6.662, 9.656, 21.431], [8.274, 4.908, 19.396], [10.281, 0.952, 16.9], [10.017, 6.83, 15.647], [1.511, 1.245, 20.143], [0.149, 10.098, 16.504], [10.425, 3.569, 19.416], [0.31, 6.376, 16.772], [2.775, 8.839, 16.022], [1.516, 4.528, 14.78], [10.003, 5.34, 17.685], [5.911, 3.363, 17.376], [3.538, 2.777, 16.751], [7.049, 4.611, 20.409], [2.778, 0.79, 15.423], [9.299, 0.284, 13.662], [5.682, 0.366, 16.223], [3.126, 9.774, 14.916], [2.304, 9.396, 19.605]]}, "structure_after_r2SCAN": {"cell_angstrom": [10.5, 10.5, 33.0], "elements": "O Si O O O O Si O O O Si O O O Si O O Si O Si O Si O O O Si O Si Si O Si Si O O O O Si O O O O O Si O O O O O Si Si Si Si O O O O O O O O Si O O Si Si Si O O Si O Si O Hf O O O Hf Hf Hf O O O Hf Hf O O O Hf Hf O O Hf O O O O Hf O O Hf Hf Hf O O O O O O Hf O Hf O O O O O Hf O Hf Hf O Hf O Hf O O O O O O Hf O Hf O O O O O Hf Hf O O O O P O P O O P O O O O P O O O O O O P O O P O O P O P O O O O P O P O O O P O O O P O", "tags": "101011110110010110111010100010111101110000100001001010100100000101101100222222211122122112121111122112221122211121212121212121212211221212111211111111111111111111111111111111111111111111", "positions_angstrom": [[7.359, 1.409, 14.896], [9.276, 6.598, 9.144], [3.673, 9.124, 11.806], [2.996, 5.014, 5.426], [6.19, 2.121, 11.256], [8.722, 8.377, 12.458], [9.474, 4.314, 12.913], [7.608, 4.984, 21.521], [1.563, 6.036, 7.158], [8.69, 6.408, 10.614], [2.299, 1.225, 10.709], [9.256, 2.443, 7.711], [2.486, 1.594, 9.151], [6.83, 9.929, 13.474], [8.118, 1.306, 7.6], [8.174, 0.246, 11.308], [4.036, 6.267, 12.125], [5.619, 5.34, 8.698], [3.703, 1.323, 11.48], [4.57, 9.238, 10.456], [8.81, 2.935, 13.359], [3.418, 9.474, 7.681], [4.246, 3.682, 12.34], [8.483, 7.932, 8.625], [5.195, 1.675, 13.674], [4.455, 5.193, 6.129], [5.246, 6.572, 5.767], [1.819, 4.564, 6.494], [6.025, 0.486, 14.482], [4.248, 5.209, 7.787], [4.869, 2.197, 12.209], [0.883, 3.728, 10.614], [8.632, 5.662, 13.051], [10.072, 4.22, 11.411], [0.328, 7.123, 9.09], [5.004, 7.732, 10.206], [8.269, 9.915, 12.725], [2.14, 4.691, 11.035], [0.644, 3.569, 8.998], [4.739, 2.2, 7.844], [10.146, 8.079, 6.716], [4.772, 8.794, 7.105], [8.212, 6.893, 12.086], [6.522, 4.073, 8.178], [7.016, 1.912, 6.566], [3.622, 9.763, 9.283], [6.17, 6.789, 8.225], [5.851, 10.154, 10.514], [5.922, 2.996, 7.087], [5.887, 7.631, 6.852], [6.915, 0.863, 10.515], [8.675, 8.676, 7.2], [1.971, 3.044, 14.829], [8.685, 10.321, 7.248], [1.222, 2.288, 11.256], [0.257, 4.085, 6.391], [2.465, 3.141, 7.015], [1.418, 7.861, 11.869], [2.119, 8.528, 7.534], [7.323, 1.287, 9.015], [10.026, 3.853, 7.844], [3.101, 0.407, 6.948], [5.366, 3.873, 5.827], [5.335, 6.555, 11.239], [0.922, 7.451, 7.596], [8.821, 1.637, 14.357], [6.594, 6.908, 12.136], [9.201, 5.213, 8.245], [3.221, 4.904, 12.223], [5.54, 5.251, 10.286], [3.167, 1.871, 7.696], [7.318, 8.254, 6.362], [9.899, 2.54, 25.752], [8.544, 9.544, 27.213], [3.293, 6.04, 27.223], [8.543, 6.039, 27.214], [9.912, 6.039, 25.746], [7.242, 4.287, 26.852], [9.911, 9.541, 25.744], [10.1, 4.189, 21.756], [7.293, 2.489, 22.938], [5.467, 9.017, 21.093], [1.997, 7.789, 26.852], [7.248, 7.79, 26.844], [2.048, 2.569, 22.578], [8.485, 0.804, 25.262], [6.094, 2.542, 27.28], [0.992, 2.966, 20.94], [8.621, 7.946, 23.117], [3.235, 4.282, 25.271], [2.079, 4.654, 20.743], [1.989, 0.792, 26.86], [7.259, 9.911, 22.698], [4.303, 9.56, 23.57], [6.798, 7.33, 22.731], [2.086, 9.595, 13.596], [3.044, 8.343, 17.96], [0.841, 2.54, 27.282], [5.764, 4.287, 25.468], [5.635, 2.426, 21.743], [3.26, 4.392, 23.161], [4.659, 6.04, 25.75], [0.516, 4.287, 25.469], [6.104, 6.045, 27.272], [9.881, 1.947, 15.569], [9.764, 2.546, 23.679], [3.248, 7.792, 25.268], [5.763, 0.794, 25.468], [4.647, 2.541, 25.759], [1.782, 10.24, 21.783], [3.222, 0.762, 23.03], [4.551, 5.911, 23.677], [6.105, 9.538, 27.274], [6.799, 0.735, 20.693], [5.774, 7.792, 25.456], [9.446, 1.404, 21.2], [7.242, 0.793, 26.851], [4.303, 1.049, 21.464], [4.659, 9.542, 25.752], [8.775, 0.374, 19.659], [3.285, 2.543, 27.24], [4.874, 7.722, 22.763], [8.486, 4.281, 25.264], [8.6, 4.123, 23.137], [0.852, 6.043, 27.276], [10.078, 7.757, 21.836], [3.293, 9.543, 27.224], [4.476, 2.482, 23.597], [0.515, 0.794, 25.469], [3.234, 0.804, 25.273], [3.927, 5.446, 20.047], [10.528, 9.877, 19.874], [1.99, 4.287, 26.859], [8.536, 2.542, 27.231], [6.739, 3.206, 20.04], [0.526, 7.791, 25.459], [3.777, 6.897, 21.309], [8.499, 7.792, 25.258], [8.74, 0.914, 23.13], [0.472, 6.049, 21.886], [9.637, 9.69, 23.651], [0.851, 9.537, 27.275], [1.794, 5.688, 23.243], [9.464, 5.994, 23.546], [5.732, 0.081, 17.607], [2.528, 5.143, 13.708], [1.438, 10.337, 20.295], [1.37, 1.911, 16.998], [4.578, 4.117, 21.548], [9.873, 5.047, 18.938], [10.437, 6.147, 19.764], [9.607, 1.31, 17.973], [1.527, 5.235, 16.022], [7.15, 0.057, 18.056], [2.136, 9.104, 12.066], [4.054, 3.591, 18.785], [1.226, 7.364, 17.414], [1.613, 10.3, 11.183], [0.186, 4.485, 14.011], [3.632, 6.644, 18.431], [4.941, 1.337, 18.231], [4.899, 2.876, 17.797], [7.946, 9.157, 20.436], [4.856, 9.389, 17.931], [2.481, 2.082, 15.975], [4.518, 9.866, 14.154], [6.003, 5.6, 19.666], [6.748, 9.762, 21.222], [8.307, 4.937, 19.065], [10.421, 1.036, 16.753], [10.24, 6.95, 15.328], [1.595, 1.313, 19.863], [0.31, 10.186, 16.364], [10.516, 3.698, 19.047], [0.374, 6.501, 16.555], [2.936, 8.883, 15.877], [1.524, 4.55, 14.68], [9.95, 5.537, 17.394], [6.076, 3.368, 17.109], [3.735, 2.688, 16.488], [7.111, 4.683, 20.116], [2.723, 0.802, 15.173], [9.336, 0.3, 13.575], [5.576, 0.296, 16.074], [3.155, 9.808, 14.742], [2.382, 9.437, 19.449]]}, "run_times": ["melt and quench of 2 cells with the learned potential PET-MAD, 64 runs (186 atoms): 3,452 to 8,199 s each on 4 vCPUs (AMD EPYC, Intel Xeon).", "r²SCAN relaxation, 126 runs (186 atoms): 158 to 898 s each on 16 vCPUs (AMD EPYC, Intel Xeon).", "HSE06 single point, 4 runs (186 atoms): 742 to 1,096 s each on 16 vCPUs (AMD EPYC)."]}